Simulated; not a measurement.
{"formula": "Hf2ZrPt4Sb4", "space_group": "I-42m", "property": "point defect", "of": {"defect": "Sb vacancy", "site": ["Sb", "4e", 0, 0, 0.2662]}, "method": {"name": "HSE06 supercell at one k-point, with the atoms held where r²SCAN left them after a search in PBEsol, and corrected for its size", "program": "VASP 6.6.1, with our DFT code for the band gap and the permittivities, and pydefect 0.10.1 for the correction"}, "notes": ["Each charge's spin was chosen at a k-point that splits degenerate levels, and in PBEsol unless another came close there, so a higher one may be the true one.", "The remaining notes are on the crystal's structure and ground state.", "The gap in r²SCAN is typically 20 to 30% too narrow, by our tests.", "With spin–orbit coupling a gap in r²SCAN is usually too narrow, so it needn't be nearer the real one than the gap without."], "caution": "Some of these results are doubtful; see the notes after them.", "values": {"host_band_gap_eV": 1.47, "stable_charges": [1, 0, -1, -2, -3], "transition_levels": [{"charges": "+1/0", "above_valence_band_eV": 0.43, "below_conduction_band_eV": 1.04}, {"charges": "0/-1", "above_valence_band_eV": 0.64, "below_conduction_band_eV": 0.83}, {"charges": "-1/-2", "above_valence_band_eV": 1.25, "below_conduction_band_eV": 0.22}, {"charges": "-2/-3", "above_valence_band_eV": 1.37, "below_conduction_band_eV": 0.1}]}, "structure": {"cell": {"a": 6.371, "c": 12.482}, "sites": [["Hf", "4d", 0, 0.5, 0.25], ["Zr", "2a", 0, 0, 0], ["Pt", "8i", 0.2358, 0.2358, 0.1321], ["Sb", "4c", 0, 0.5, 0], ["Sb", "4e", 0, 0, 0.2662]], "relaxed_in": "r²SCAN", "starting_structure": "a calculated one from the Open Quantum Materials Database"}, "ground_state": {"method": "r²SCAN", "program": "our DFT code", "energy_above_hull_meV_per_atom": 0, "magnetic_order": "none"}, "notes_on_the_results": {"notes": ["Charges from +3 to −3 were calculated, in a supercell of 55 atoms whose images lie 11.8 Å apart. There, at one mean-value k-point, away from Γ, VASP relaxed 20 defect structures with PBEsol, and then, with r²SCAN, the best at each charge that the defect held. A relaxation stops, often at its first step in the second functional, once it is predicted to gain under 4 meV more in the first or 8 meV in the second, and that gain is counted. One that runs out of steps may have up to 50 meV left. The size correction (after Kumagai and Oba) uses a static permittivity of 17.8 to 18.4 by axis. Of two sites it is on the one that is lowest at a charge of +1, by 0.05 eV in PBEsol. Its other charges were started only there, and on another site its levels may differ.", "VASP then ran HSE06 on seven of the defect's structures and on the perfect cell, with the atoms held. Those are the states that were stable in r²SCAN or might become so, and the hybrid hasn't tested any other charge. The valence-band top is the perfect cell's highest level, moved by r²SCAN's step from its k-point to the true top, and the gap of 1.5 eV is HSE06's by our DFT code. These values leave out spin–orbit coupling, which narrows the ground state's gap by 0.15 eV.", "As the Fermi level rises through the gap, the defect's charge goes from +1 to 0, then −1, then −2, then −3. (+1/0) lies 0.43 eV above the valence-band top and 1.04 eV below the conduction-band bottom. (0/−1) lies 0.64 eV above the valence-band top and 0.83 eV below the conduction-band bottom. (−1/−2) lies 1.25 eV above the valence-band top and 0.22 eV below the conduction-band bottom. (−2/−3) lies 1.37 eV above the valence-band top and 0.10 eV below the conduction-band bottom.", "Counting from the valence-band top, the study from r²SCAN's energies, in the same gap, has (+1/0) at 0.39 eV; (0/−1) at 0.60 eV; (−1/−2) at 1.17 eV; (−2/−3) at 1.33 eV. Not all of that study's levels are settled.", "At a charge of +1, its 4 nearest Pt (at first 2.70 Å away) move by up to 0.3 Å outwards, and its 4 nearest Hf (at first 3.19 Å away) move by under 0.05 Å on average. At a charge of 0, with one unpaired electron and 50% of the atoms' spin on one Zr and four Hf, its 4 nearest Pt (at first 2.70 Å away) move about 0.05 Å outwards, and its 4 nearest Hf (at first 3.19 Å away) move by under 0.05 Å on average. At a charge of −1, its 4 nearest Pt (at first 2.70 Å away) move by under 0.05 Å on average, and its 4 nearest Hf (at first 3.19 Å away) move by under 0.05 Å on average. At a charge of −2, with one unpaired electron and 60% of the atoms' spin on one Pt, two Hf and two Zr, its 4 nearest Pt (at first 2.70 Å away) move about 0.05 Å outwards, and its 4 nearest Hf (at first 3.19 Å away) move about 0.1 Å inwards. At a charge of −3, with two unpaired electrons and 75% of the atoms' spin on two Pt, four Hf and two Zr, its 4 nearest Pt (at first 2.70 Å away) move about 0.05 Å outwards, and its 4 nearest Hf (at first 3.19 Å away) move about 0.1 Å inwards.", "This method has missed carriers that trap themselves on low-spin Co in its oxides, so it may miss one on Pt here, and a level near a band edge may in truth be deeper. That near the conduction-band bottom, and at so high a charge, (−1/−2) and (−2/−3) may not lie in the gap at all, given the error of the correction for the cell's size.", "In r²SCAN another spin lay about as low at a charge of −3. The hybrid wasn't run with that spin, so such a charge may be more stable than it seems here.", "The charges 0 and −2 are stable by 0.11 eV at most, which is within this method's error, so they may not all be stable."], "on_the_method": {"known_error": "This sort of defect wasn't checked systematically, but donors' levels deeper than 0.1 eV were 0.3 eV from measured ones on average, and anion vacancies' 0.5 eV."}}, "run_times": {"this_property": ["Our DFT code, r²SCAN single point (11 atoms, 36 k-points): 18 s on 4 vCPUs (Intel Xeon).", "Our DFT code, HSE06 single point with band energies (11 atoms, 75 k-points, bands at 5 k-points): 4.5 min on 16 vCPUs (Intel Xeon).", "Our DFT code, r²SCAN single point with band energies (11 atoms, 75 k-points, bands at 4 k-points): 11 s on 4 vCPUs (Intel Xeon).", "Our DFT code, r²SCAN DFPT Γ-point phonons, permittivity and Born charges with their ground state (11 atoms, 75 k-points, further k-points of its own for the field's response): 86 s on 16 vCPUs (AMD EPYC).", "pydefect, finite-size charge corrections, 32 runs: 1 to 4 s each on 4 vCPUs, summing to 63 s.", "Its runs, timed or not, include those on the perfect crystal, and the semilocal search for the defect's structures."]}}